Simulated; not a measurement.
{"fragment": "CH2CHCH2", "formula": "C3H5", "covered_by": "CO*, 8 in the cell, or 7.3 a nm²", "face": "Ir(211)", "about": "Part of a network of reactions for the thermal atomic layer deposition of Ir on itself. The slab was cut from the crystal at rev-vdW-DF2's lattice (a = 3.859 Å), and is 8.5 Å thick, with its lowest 50% of atoms held. It has (111) terraces three atoms wide, between (100) steps. In rev-vdW-DF2's tests of this slab with Cl, CO and an adatom, a finer k-mesh than the energies' moved an energy of adsorption by up to 0.008 eV (0.4%), a wider cell (where the site was the same) by 0.009 eV (0.5%), and more held layers by 0.02 eV (1.2%), where the percentages are of those energies' mean size.", "method": "Plane-wave PAW DFT in our DFT code. rev-vdW-DF2 made the structures and vibrations, from starts that learned potentials proposed, and r²SCAN+rVV10, optB88-vdW and RPBE are single points on those structures. optB88-vdW is close kin to rev-vdW-DF2, so their agreement shows little. RPBE has no dispersion, so it binds large fragments too weakly, to the slab and to each other. A star marks what is adsorbed. Energies are electronic, with no zero-point energy unless they say so. PET-MAD ran with D3 dispersion. The slab is Ir72, with its lowest 36 atoms held, in a cell of 1.09 nm² by 25 Å, with a dipole correction. Its k-mesh is 2×2 shifted for structures and 3×3 shifted for energies, which are extrapolated from a Gaussian smearing of 0.2 eV. Each energy had a search for lower electronic states. rev-vdW-DF2's also tested for a magnet, and the other methods have spin only where it found one. In a bond or a structure the slab's atoms are marked (s) and the layer's (l), and z is from the slab's highest atom under the layer alone. Atoms count as bonded within 1.22 times the sum of their covalent radii plus 0.1 Å, and hollows of different stacking aren't told apart. Wavenumbers are with the slab held still, so by the reduced mass the stretch of a bond to one of its atoms is too low, by up to about half where that atom is much the lighter. The layer is held still too, so the stretch of a heavy atom's bond to one of its light atoms can be several times too low. The layer's copies are spectators, and whatever the equation names is added to them. Every structure has that same count, which stay whole on the slab but are arranged anew, and its energy is taken against the layer alone, as its own search arranged it, which needn't be the lowest way. What is added can squeeze the spectators into the rest of a small cell, which can cost more than on a wide face at this coverage. Only a metal atom that is added, bare or in a complex, may bond to spectators, and not if one of its ligands is their like. Any other bond to one counts as another species, and so as another step. Whether such a layer would form, or last at a process's temperature, isn't tested here.", "the_layer_alone_in_rev-vdW-DF2": {"copies_by_their_bonds": {"C to 1 Ir": 8}}, "known_errors": ["Against 9 binding energies of H, O and small molecules on Ru, Rh and Ir, derived from measurements, the mean absolute error was 0.33 eV (29% of the mean size) in rev-vdW-DF2, 0.49 (43%) in r²SCAN+rVV10, 0.33 (29%) in optB88-vdW and 0.29 (25%) in RPBE. In rev-vdW-DF2, all of them were too strong. RPBE's error is mostly that of NH₃ and two alkanes, which it binds too weakly or not at all. In rev-vdW-DF2, 7 differences between them of over 0.2 eV (0.61 on average) were 25% off, and 100% had the right sign. So rev-vdW-DF2 missed our pass mark (0.2 eV and 25%, with differences under 50% off and 85% right in sign). Trends between faces are barely tested. No measured case had a halogen, a precursor or a large ligand, or was on Mo or a compound.", "That check is of clean faces. Among spectators only two values were checked, water's binding among O on Ru and CO's barrier to burning among O on Rh (with 0.44 of a layer, against the measured 0.5), and the mean absolute error was 0.18 eV (20% of the mean size) in rev-vdW-DF2, 0.33 (37%) in r²SCAN+rVV10, 0.18 (21%) in optB88-vdW and 0.27 (30%) in RPBE. These are too few for a pass.", "A lower arrangement may exist. A fragment that is no step's reactant has seldom had such a start.", "Of 161 random states and tops on covered faces, a search twice as long from another seed found one lower by over 0.1 eV for 29 (18%), by 1.12 eV at most, and only a higher one for 25. It found one for 1 of the 2 that had none.", "In 14 random cases with no spin in the narrower cells, VASP's r²SCAN+rVV10 gave the saddles' heights over their two ends within 0.008 eV of this program's on average (1.0% of their mean size), and 0.04 eV at worst."], "search": "The learned potential PET-MAD relaxed 68 starts, and then 32 changes to the lowest. Another learned potential relaxed the lowest again. DFT relaxed 5 of the proposed structures.", "reaction": "3 CH4(g) → CH2CHCH2* + 3.5 H2(g)", "its_energy_eV": {"covered": {"rev-vdW-DF2": 1.61, "r²SCAN+rVV10": 1.7, "optB88-vdW": 1.57, "RPBE": 3.25, "range": "1.68 eV, 83% of their mean size (0.13 eV without RPBE)", "signs": "agree"}, "clean": {"rev-vdW-DF2": 0.79, "r²SCAN+rVV10": 0.83, "optB88-vdW": 0.83, "RPBE": 1.87}}, "rise_from_the_clean_face_eV": {"rev-vdW-DF2": 0.82, "r²SCAN+rVV10": 0.87, "optB88-vdW": 0.74, "RPBE": 1.38, "range": "0.64 eV, 67% of their mean size (0.13 eV without RPBE)", "signs": "agree"}, "in_rev-vdW-DF2": {"bonded": "C to 1 Ir (×3)", "bonded_on_the_clean_face": "C to 1 Ir (×2); C to 2 Ir", "bonds_to_the_slab_Å": {"C1–Ir(s)": [2.12], "C4–Ir(s)": [2.27], "C6–Ir(s)": [2.16]}, "own_bonds_Å": {"C1–H2": 1.1, "C1–H3": 1.1, "C1–C4": 1.46, "C4–H5": 1.1, "C4–C6": 1.42, "C6–H7": 1.09, "C6–H8": 1.08}, "bader_charge_e": -0.0, "bader_charges_e": {"C1": -0.12, "H2": 0.04, "H3": 0.06, "C4": -0.07, "H5": 0.07, "C6": -0.09, "H7": 0.04, "H8": 0.07}, "work_function_eV": {"the_layer_alone": 6.34, "with_it": 5.96}, "wavenumbers_cm-1": "110 159 209 344 428 466 504 683 766 873 928 972 1002 1036 1163 1207 1362 1416 1467 2974 3019 3039 3054 3164", "to_the_nearest_spectators_Å": ["H8–C(l) 2.38", "H8–O(l) 2.48", "H3–O(l) 2.60"], "structure_Å": "C1 0.00 0.00 2.02; H2 -0.90 -0.37 2.53; H3 0.26 1.02 2.35; C4 1.14 -0.92 2.07; H5 1.02 -1.88 2.58; C6 2.44 -0.42 1.77; H7 2.53 0.65 1.57; H8 3.31 -0.88 2.22; Ir(s) -0.33 0.13 -0.06; Ir(s) 1.81 -1.45 -0.03; C(l) 3.67 -3.19 1.82; O(l) 5.25 0.67 2.32; O(l) 1.04 3.50 2.20"}, "run_times": ["a search for a fragment's layers with the learned potential PET-MAD (116 atoms): 2,679 s on 16 vCPUs (AMD EPYC).", "anneals by molecular dynamics, and relaxations with a learned potential, and not DFT (88 atoms): 122 s on one shared H100.", "relaxations with a learned potential, and not DFT, 2 runs (88 to 96 atoms): 2 s each on one shared H100.", "rev-vdW-DF2 relaxation of a slab in our DFT code, 10 runs (88 to 96 atoms): 175 to 871 s each on 16 vCPUs (AMD EPYC, Intel Xeon).", "rev-vdW-DF2 single point on a slab in our DFT code, with a search for lower electronic states, 3 runs (88 to 96 atoms): 34 to 486 s each on 16 vCPUs (AMD EPYC, Intel Xeon).", "a search for a fragment's poses with the learned potential PET-MAD (80 atoms): 439 s on 16 vCPUs (AMD EPYC).", "a search for a fragment's poses among spectators with the learned potential PET-MAD (96 atoms): 289 s on 16 vCPUs (AMD EPYC).", "r²SCAN+rVV10 single point on a slab in our DFT code, with a search for lower electronic states, 2 runs (88 to 96 atoms): 175 to 312 s each on 16 vCPUs (AMD EPYC).", "optB88-vdW single point on a slab in our DFT code, with a search for lower electronic states, 2 runs (88 to 96 atoms): 84 to 98 s each on 16 vCPUs (AMD EPYC, Intel Xeon).", "RPBE single point on a slab in our DFT code, with a search for lower electronic states, 2 runs (88 to 96 atoms): 64 to 229 s each on 16 vCPUs (AMD EPYC, Intel Xeon).", "rev-vdW-DF2 force constants of an adsorbate by finite differences in our DFT code, 2 runs (96 atoms): 678 to 1,481 s each on 16 vCPUs (Intel Xeon)."]}